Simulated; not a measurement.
{"formula": "GdCuO2", "space_group": "R-3m", "property": "magnetic ordering temperature, exchange couplings and magnons", "method": {"name": "r²SCAN fit to collinear orders' energies, with a classical Monte Carlo", "program": "The DFT code and UppASD 6.0.2", "known_error": "Our tests had too few crystals with such spins to give its error."}, "notes": ["These values belong to the calculated collinear order, which may well not be the real one, and another order would have others.", "The couplings are from the energies of collinear orders, with the relaxed crystal held. 16 runs were made, in cells of up to 16 atoms. The k-meshes have 40 to 100 points.", "The model leaves out anisotropy, which can hold a collinear order against a small gain.", "The Curie–Weiss temperature is much rougher than an ordering temperature, and can have the wrong sign where couplings compete.", "A coupling's neighbours are the number of such pairs that an atom of its first site has, on average.", "With the same couplings, quantum spins S would have mean-field and Curie–Weiss temperatures (S + 1)/S times as large as these classical ones.", "The model leaves out the spins' dipolar energy, which matters where they order at a few kelvin.", "The remaining notes are on the crystal's structure and ground state.", "r²SCAN binds monovalent Cu in oxides too weakly against divalent Cu and the metal, by about 0.1 eV for each Cu atom in our test against measurement. So it makes Cu₂O unstable against CuO and Cu, though the real one is stable.", "The gap in r²SCAN is typically 20 to 30% too narrow, by our tests.", "r²SCAN can choose the wrong magnetic order, or give one to a crystal that really has none."], "caution": "Some of these results are doubtful; see the notes after them.", "values": {"neel_temperature_K": null, "mean_field_temperature_K": null, "curie_weiss_temperature_K": -24, "model_keeps_the_order": false, "magnon_bandwidth_meV": null, "mean_spins_with_what_they_induce_μB": {"Gd": 7.0}, "chief_couplings": [{"pair": "Gd–Gd", "distance_Å": 3.61, "neighbours": 6, "spins": "67% opposed", "J_meV": -1.04}, {"pair": "Gd–Gd", "distance_Å": 6.04, "neighbours": 6, "spins": "33% opposed", "J_meV": 0.01}, {"pair": "Gd–Gd", "distance_Å": 7.04, "neighbours": 6, "spins": "opposed", "J_meV": -0.01}, {"pair": "Gd–Gd", "distance_Å": 7.22, "neighbours": 6, "spins": "parallel", "J_meV": 0.0}]}, "structure": {"cell": {"a": 3.612, "c": 16.998}, "sites": [["Gd", "3a", 0, 0, 0], ["Cu", "3b", 0, 0, 0.5], ["O", "6c", 0, 0, 0.3939]], "relaxed_in": "r²SCAN", "starting_structure": "a calculated one, made by putting other elements into a structure from the Materials Project or the Crystallography Open Database and relaxing it with the learned potential PET-OMat"}, "ground_state": {"method": "r²SCAN", "program": "dft", "energy_above_hull_meV_per_atom": 22, "magnetic_order": "antiferromagnetic"}, "notes_on_the_results": {"notes": ["They are fitted to E = −Σ J e·e over pairs of unit vectors, so a positive J favours parallel spins. There are 5 couplings, out to 7.2 Å, which take in those of longer bonds. Of the couplings, 1 is too small to tell from none, and taken as none. The fit misses the energies by 0.00 meV per spin, where those energies span 4.2 meV per spin.", "All of one atom's couplings add up to: Gd +2.13 meV. In such a sum each counts as positive where it favours this order. In the model, parallel spins lie 4.2 meV per spin above this order, with the structure held.", "Cooled in UppASD, the model ends in a spiral or canted state, 0.51 meV per spin below this order. That gain is 32.3% of the cooled state's energy. In that state the Gd–Gd pairs at 3.61 Å that are parallel in this order have a mean cosine of −0.50, and the Gd–Gd pairs at 3.61 Å that are opposed in this order have a mean cosine of −0.50.", "In a classical Monte Carlo (UppASD) the cooled state orders at 3.8 K, against 12 K in mean field. Since that state isn't the collinear order that was calculated, neither of its temperatures is given as a value. In one direction its order has next to no stiffness, since its layers or chains are hardly coupled or since couplings cancel, and a lone layer or chain of such spins never quite orders. So the Monte Carlo's figure is only an estimate: the temperature at which the order spreads across the finite sample that was simulated, or across one of its layers. Whether and where the real crystal orders would depend on its anisotropy and on quantum fluctuations, which are left out."]}, "run_times": {"this_property": ["r²SCAN single point, 16 runs (spin-polarised): from 8 s (8 atoms, 100 k-points) to 23 s (16 atoms, 48 k-points) on 4 vCPUs (AMD EPYC), summing to 4.4 min.", "UppASD, classical Heisenberg Monte Carlo temperature scan with the model's ground state (2 spins and 24 couplings per cell, supercells of some thousands of spins): 1.7 min on 16 vCPUs (AMD EPYC).", "Together these used 45 vCPU-minutes."]}}